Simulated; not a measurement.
{"formula": "Mg6TiO8", "space_group": "Fm-3m", "property": "point defect", "of": {"defect": "interstitial O"}, "method": {"name": "HSE06 supercell at one k-point, with the atoms held where r²SCAN left them after a search in PBEsol, and corrected for its size", "program": "VASP 6.6.1, with our DFT code for the band gap and the permittivities, and pydefect 0.10.1 for the correction", "known_error": "This sort of defect wasn't checked systematically, but donors' levels deeper than 0.1 eV were 0.3 eV from measured ones on average, and anion vacancies' 0.5 eV."}, "notes": ["VASP then ran HSE06 on six of the defect's structures and on the perfect cell, with the atoms held. Those are the states that were stable in r²SCAN or might become so, and the hybrid hasn't tested any other charge. The valence-band top is the perfect cell's highest level, moved by r²SCAN's step from its k-point to the true top, and the gap of 5.5 eV is HSE06's by our DFT code.", "Each charge's spin was chosen at a k-point that splits degenerate levels, and in PBEsol unless another came close there, so a higher one may be the true one. Only its likeliest places were calculated, so a lower one may have been missed. Only the nearest neighbours are listed, so longer bonds may be left out.", "The remaining notes are on the crystal's structure and ground state.", "In a wide-gap oxide of Ti, V, Nb, Ta, Mo or W, the gap in r²SCAN is typically 0 to 15% below the measured edge of absorption, by our tests."], "caution": "Some of these results are doubtful; see the notes after them.", "values": {"host_band_gap_eV": 5.47, "stable_charges": [3, 2, 1, 0, -1, -2], "transition_levels": [{"charges": "+3/+2", "above_valence_band_eV": 0.38, "below_conduction_band_eV": 5.09}, {"charges": "+2/+1", "above_valence_band_eV": 0.89, "below_conduction_band_eV": 4.58}, {"charges": "+1/0", "above_valence_band_eV": 1.22, "below_conduction_band_eV": 4.25}, {"charges": "0/-1", "above_valence_band_eV": 4.36, "below_conduction_band_eV": 1.11}, {"charges": "-1/-2", "above_valence_band_eV": 4.8, "below_conduction_band_eV": 0.67}]}, "structure": {"cell": {"a": 8.427}, "sites": [["Mg", "24d", 0, 0.25, 0.25], ["Ti", "4a", 0, 0, 0], ["O", "8c", 0.25, 0.25, 0.25], ["O", "24e", 0.2319, 0, 0]], "relaxed_in": "r²SCAN", "starting_structure": "a calculated one, made by putting other elements into a structure from the Materials Project or the Crystallography Open Database and relaxing it with the learned potential PET-OMat"}, "ground_state": {"method": "r²SCAN", "program": "our DFT code", "energy_above_hull_meV_per_atom": 32, "magnetic_order": "none"}, "notes_on_the_results": {"notes": ["Charges from +4 to −2 were calculated, in a supercell of 90 atoms whose images lie 10.3 Å apart. There, at one mean-value k-point, away from Γ, VASP relaxed 24 defect structures with PBEsol, and then, with r²SCAN, the best at each charge that the defect held. A relaxation stops, often at its first step in the second functional, once it is predicted to gain under 4 meV more in the first or 8 meV in the second, and that gain is counted. One that runs out of steps may have up to 50 meV left. The size correction (after Kumagai and Oba) uses a static permittivity of 11.9.", "As the Fermi level rises through the gap, the defect's charge goes from +3 to +2, then +1, then 0, then −1, then −2. (+3/+2) lies 0.38 eV above the valence-band top and 5.09 eV below the conduction-band bottom. (+2/+1) lies 0.89 eV above the valence-band top and 4.58 eV below the conduction-band bottom. (+1/0) lies 1.22 eV above the valence-band top and 4.25 eV below the conduction-band bottom. (0/−1) lies 4.36 eV above the valence-band top and 1.11 eV below the conduction-band bottom. (−1/−2) lies 4.80 eV above the valence-band top and 0.67 eV below the conduction-band bottom.", "Counting from the valence-band top, the study from r²SCAN's energies, in the same gap, has (+3/+2) at 0.67 eV; (+2/+1) at 0.75 eV; (+1/0) at 1.40 eV; (0/−1) at 4.20 eV; (−1/−2) at 4.80 eV.", "At a charge of −2, it has 3 Mg at 1.91 Å and 3 O at 2.26 Å. At a charge of −1, with one unpaired electron and 70% of the atoms' spin on one O, it has 2 Mg at 1.93 to 2.33 Å and 2 O at 2.01 to 2.06 Å. At a charge of 0, it has 1 O at 1.45 Å, and one O atom has moved 0.8 Å away from it. At a charge of +1, with one unpaired electron and 57% of the atoms' spin on one O, it has 1 O at 1.38 Å. At a charge of +2, it has 2 O at 1.50 Å.", "At a charge of 0, HSE06 leaves a force of 1.5 eV/Å, net of any in the perfect cell, on an atom, so that state might gain up to some tenths of an eV by relaxing.", "Not every starting structure settled in the search for a distortion that traps a hole at a charge of −2, so a lower state at a charge of −1 may have been missed.", "In the study in r²SCAN, the last hole at a charge of +3 is bound hardly more deeply, if at all, than one that traps itself in the perfect crystal, which gains 0.58 eV with its self-interaction avoided. So it may belong or pass to the host, and that charge may not be stable. In the study in r²SCAN, the last electron at a charge of −2 is bound hardly more deeply, if at all, than one that traps itself in the perfect crystal, which gains 0.86 eV with its self-interaction avoided. So it may belong or pass to the host, and that charge may not be stable. In such a compound of Ti, HSE06's gap may be too wide as well as too narrow, and the levels' depths err with it."]}, "run_times": {"this_property": ["Our DFT code, r²SCAN single point (15 atoms, 4×4×4 k-mesh): 7 s on 4 vCPUs (AMD EPYC).", "Our DFT code, HSE06 single point with band energies (15 atoms, 4×4×4 k-mesh, bands at 1 k-point): 16 s on 16 vCPUs (AMD EPYC).", "Our DFT code, r²SCAN single point with band energies (15 atoms, 5×5×5 k-mesh, bands at 4 k-points): 6 s on 4 vCPUs (AMD EPYC).", "Our DFT code, r²SCAN DFPT Γ-point phonons, permittivity and Born charges with their ground state (15 atoms, 4×4×4 k-mesh, further k-points of its own for the field's response): 20 s on 16 vCPUs (AMD EPYC).", "pydefect, finite-size charge corrections, 37 runs: 2 to 4 s each on 4 vCPUs, summing to 99 s.", "Its runs, timed or not, include those on the perfect crystal, and the semilocal search for the defect's structures."]}}